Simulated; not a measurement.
{"formula": "CsCuPuS3", "space_group": "Cmcm", "property": "relaxed structure and formation energy", "method": {"name": "r²SCAN+rVV10", "program": "dft", "known_error": "On compounds of Pa to Cm in our tests, with or without rVV10, it missed over 50 measured formation enthalpies by 0.07 to 0.08 eV per atom and 147 volumes by 2.2% on average."}, "notes": ["A learned potential took the relaxation's first steps, and DFT finished it. No distortion of lower symmetry was looked for, except any that an order of spins or orbitals brings, so the crystal may be unstable against one.", "The values with spin–orbit coupling rest on a further run, with no atom moved and the spins started along c. All the others leave it out. With Pa to Cm we haven't tested the coupling's effect on the formation energy against measurement, and it can differ much between functionals and between programs.", "The hull is built from a list of measured and predicted phases of these elements, in the same method. Most of those were relaxed by a learned potential and then loosely by DFT, which in a few left the potential's cell as it was.", "In our tests the cohesive energies of 22 transition metals missed by 0.4 eV per atom on average, and a compound carries its elements' errors in proportion.", "In our tests the cohesive energies of Th to Cm missed by up to 1 eV per atom.", "The density takes Pu's mass number as 244.", "A label such as S1 counts that element's sites, in the structure's order.", "The formation energy is relative to bcc Cs, fcc Cu, distorted δ-Pu (not its usual form, antiferromagnetic in r²SCAN+rVV10, unlike the real metal) and orthorhombic S₈.", "Our list of phases has no other structure of this formula, so none was compared.", "A partly filled 5f shell has several states in r²SCAN, and a calculation can end in one that is up to 0.1 eV per atom above the lowest, with another gap and another ranking of the magnetic orders.", "The moments on plutonium are the spins alone, without the orbital moment, which opposes the spin and is usually as large or larger. The real moments on plutonium, and their order, may be quite different, or they may vanish. With five 5f electrons plutonium's real moment is about 1 μB at most, and with six it is zero, so a larger spin here doesn't mean a larger real moment.", "Plutonium has no stable isotope, so this crystal is radioactive.", "r²SCAN+rVV10 can choose the wrong magnetic order, or give one to a crystal that really has none."], "caution": "Some of these results are doubtful; see the notes after them.", "structure": {"cell": {"a": 3.996, "b": 15.064, "c": 10.293}, "sites": [["Cs", "4c", 0, 0.26, 0.25], ["Cu", "4c", 0, 0.5359, 0.25], ["Pu", "4a", 0, 0, 0], ["S", "4c", 0, 0.949, 0.25], ["S", "8f", 0, 0.3865, 0.559]], "relaxed_in": "r²SCAN+rVV10", "before_relaxation": {"source": "a calculated one from the Alexandria database", "space_group": "Cmcm", "cell": {"a": 4.015, "b": 15.453, "c": 10.282}, "sites": [["Cs", "4c", 0, 0.2597, 0.25], ["Cu", "4c", 0, 0.5348, 0.25], ["Pu", "4a", 0, 0, 0], ["S", "4c", 0, 0.9494, 0.25], ["S", "8f", 0, 0.3893, 0.5582]]}}, "values": {"formation_energy_eV_per_atom": -1.526, "energy_above_hull_meV_per_atom": 0, "cohesive_energy_eV_per_atom": 4.5, "band_gap_eV": 0.27, "gap_is_direct": false, "least_direct_gap_eV": 0.48, "density_g_per_cm3": 5.75, "volume_Å3_per_atom": 25.82, "magnetic_order": "ferromagnetic", "kind_of_order_is_decided_in_this_method": false, "net_moment_μB_per_formula_unit": 4.0, "formation_energy_with_spin_orbit_eV_per_atom": -1.536, "band_gap_with_spin_orbit_eV": 0.23, "dimensions_of_bonding": 3, "is_polar": false, "nearest_neighbours_Å": {"Cu–S": 2.29, "Pu–S": 2.69, "Cs–S": 3.48}, "neighbours": {"Cs": "8 S (2 at 3.48, 4 at 3.57 and 2 at 3.71 Å)", "Cu": "4 S (2 at 2.29 and 2 at 2.39 Å) [CuS₄ tetrahedron, angles 106 to 118°]", "Pu": "6 S (2 at 2.69 and 4 at 2.70 Å) [PuS₆ octahedron, angles 85 to 95°]", "S1": "2 Cu at 2.39 Å (114° apart), 2 Pu at 2.69 Å and 2 Cs at 3.48 Å", "S2": "1 Cu at 2.29 Å, 2 Pu at 2.70 Å and 3 Cs (2 at 3.57 and 1 at 3.71 Å)"}, "shortest_distances_of_other_pairs_Å": {"Cu–Pu": 3.3, "Cs–Cu": 3.92, "Cs–Cs": 4.0, "Cu–Cu": 4.0, "Pu–Pu": 4.0}, "lowest_mixture_of_other_formulas": [{"formula": "Cs2Pu3S6", "space_group": "C2/m", "share_of_atoms": 0.611, "formation_energy_eV_per_atom": -1.929, "structure_is_from": "Alexandria"}, {"formula": "CsCu3S3", "space_group": "Pm-3n", "share_of_atoms": 0.389, "formation_energy_eV_per_atom": -0.623, "structure_is_from": "Alexandria"}], "energy_above_that_mixture_meV_per_atom": -105}, "notes_on_the_results": {"notes": ["Another state ties with parallel spins, which are shown by convention.", "Through its 4 S, Cu shares edges with 4 Pu, and corners with 2 Cu (Cu–S–Cu 114°). Through its 6 S, Pu shares edges with 4 Cu and 2 Pu, and corners with 2 Pu (Pu–S–Pu 147°). That count leaves out Cs.", "The relaxed crystal is itself among the listed phases, one built by analogy with a form of CsCuNpS₃.", "The magnetic order is undecided, since the lowest states are too close to rank with confidence.", "The band gap is indirect, from Γ to the zone-boundary point k = (0.5, 0.5, 0). Both edges of the gap belong to the majority spin. The least direct gap within one spin lies at a point near k = (0.22, 0, 0). r²SCAN puts the filled 5f levels of plutonium too high and the empty ones too low, so the real gap may be much wider than r²SCAN's. Here k is in the reciprocal axes of the conventional cell.", "Spin–orbit coupling changes the gap by at most a third, and on average narrows the direct gaps by under a third of the least one, so the bands are taken not to be inverted by it."]}, "run_times": {"relaxation_and_ground_state": ["The learned potential PET-OMat, first guess at the structure, which DFT may not use (12 atoms): 8 s on 4 vCPUs (AMD EPYC).", "r²SCAN+rVV10 single point, 5 runs (12 atoms, spin-polarised): from 43 s (60 k-points, light settings) to 2.1 min (48 k-points) on 4 vCPUs, summing to 7.2 min.", "r²SCAN+rVV10 single point, 12 runs (spin-polarised): from 17 s (24 atoms, 20 k-points, light settings) to 1.9 min (48 atoms, 36 k-points, light settings) on 16 vCPUs, summing to 8.6 min.", "r²SCAN+rVV10 relaxation (12 atoms, 81 k-points, spin-polarised, 6 steps): 1.7 min on 16 vCPUs (Intel Xeon).", "r²SCAN+rVV10 single point with band energies, 3 runs (12 atoms, spin-polarised): from 21 s (40 k-points, bands at 15 k-points) to 36 s (120 k-points, bands at 100 k-points) on 16 vCPUs (AMD EPYC), summing to 83 s.", "r²SCAN+rVV10+SOC single point with band energies, 2 runs (12 atoms, 40 k-points): 1.8 min (bands at 15 k-points) and 4.3 min (with a search for the band edges over many further k-points) on 16 vCPUs (AMD EPYC).", "Together these used 5.2 vCPU-hours."]}}